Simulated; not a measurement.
{"formula": "GeSiS3", "space_group": "P2_1/c", "property": "large polarons", "method": {"name": "r²SCAN+rVV10, by Fröhlich's model and Feynman's solution of it, from the band masses, the Born charges and the vibrations at Γ, with the response to a field in r²SCAN", "program": "dft", "known_error": "In our tests on six simple semiconductors and halides, the electrons' coupling lay within 20% of the value that follows from measurements in five (listed by Devreese, arXiv:cond-mat/0004497) and was half of it in CuCl (whose measured phonon we took from memory), and holes, edges of d or f bands and compounds of Pb, Bi or Po weren't tested."}, "notes": ["Masses are in electron masses, at the polar phonons' energy from each band edge, and α is the Fröhlich coupling. The model leaves out short-range forces, which can trap a carrier whatever its α.", "Here k is in the reciprocal vectors of the cell that is given.", "The remaining notes are on the crystal's structure and ground state.", "The gap in r²SCAN+rVV10 is typically 20 to 30% too narrow, by our tests."], "structure": {"cell": {"a": 7.05, "b": 10.491, "c": 6.562, "beta": 107.14}, "sites": [["Ge", "4e", 0.1244, 0.0429, 0.2774], ["Si", "4e", 0.3083, 0.7245, 0.4861], ["S", "4e", 0.0492, 0.664, 0.9], ["S", "4e", 0.2169, 0.5296, 0.4398], ["S", "4e", 0.5084, 0.7355, 0.8039]], "relaxed_in": "r²SCAN+rVV10", "starting_structure": "a calculated one from the Alexandria database"}, "values": {"electron_frohlich_coupling": 1.29, "electron_polaron_binding_meV": 40, "electron_polaron_mass_m_e": 0.76, "hole_frohlich_coupling": 2.49, "hole_polaron_binding_meV": 79, "hole_polaron_mass_m_e": 3.7, "mean_longitudinal_polar_phonon_meV": 30}, "ground_state": {"method": "r²SCAN+rVV10", "program": "dft", "energy_above_hull_meV_per_atom": 26, "magnetic_order": "none"}, "notes_on_the_results": {"notes": ["ε∞ is 5.85 and ε₀ is 10.8, and 1/ε∞ − 1/ε₀, as a mean over directions, is 0.0748. The longitudinal polar modes that screen most lie between 11 and 68 meV. One mean stands for them only roughly.", "Electrons, at the zone-boundary point k = (0.5, 0, 0): the conductivity mass is 0.60, and α uses ⟨√m⟩² = 0.59. Summed over the polar modes, α is 1.29, and with a mean phonon of 30 meV the length √(ħ/2mω) is 14.6 Å. The polaron is bound by 39.7 meV, and its mass is 0.76.", "Holes, at a point near k = (0.32, 0.04, −0.06): the conductivity mass is 1.9, and α uses ⟨√m⟩² = 2.4. Summed over the polar modes, α is 2.49, and with a mean phonon of 31 meV the length √(ħ/2mω) is 7.2 Å. The polaron is bound by 79.2 meV, and its mass is 3.7. With the band's anisotropy, the coupling adds to the polaron's mass, to first order, as α = 3.10 would in a round band. By direction and band, the masses run from about 1.4 to 22 or more, so one mass stands for them only roughly. The band is no ellipsoid, and by a rough estimate its warping could change the polaron's mass by a tenth to a fifth. At the zone-boundary point k = (0.5, 0, 0) the valence bands are within 0.02 eV of this edge, which a parabola with that conductivity mass wouldn't be, so the holes' values are rough.", "Each band within 0.12 eV of an edge is calculated out to 0.4 Å⁻¹ from it, and interpolated smoothly between the calculated directions. The conductivity mass is from the carriers' mean squared speed in those bands, by Boltzmann's weights. Their kT is set to two fifths of the phonons' energy, so that a parabolic band's current would be carried at that energy.", "For the coupling and the range of masses, a band is taken as a parabola in each direction, which understates α and the polaron's mass where it flattens further out. Where it doesn't reach the phonons' energy, the parabola is fitted where it comes nearest to that, and is rough. In the coupling, a split-off band counts by its Boltzmann factor at 300 K, or is left out if it's over 0.04 eV away and flat in some direction. A polaron's mass is the conductivity mass times the factor that Feynman's whole solution gives for the ellipsoid that best fits its band."]}, "run_times": {"this_property": ["r²SCAN+rVV10 finite-difference Γ-point phonons with their ground state (20 atoms, 32 k-points): 2.1 min on 16 vCPUs (AMD EPYC).", "r²SCAN DFPT permittivity and Born charges with their ground state (20 atoms, 32 k-points, further k-points of its own for the field's response): 4 s on one H100 GPU.", "r²SCAN+rVV10 single point with band energies, 2 runs (20 atoms, 24 k-points): 17 s (bands at 105 k-points) and 32 s (bands at 393 k-points) on 16 vCPUs (AMD EPYC).", "r²SCAN+rVV10 single point with band energies (20 atoms, 24 k-points, bands at 1 k-point): 13 s on 4 vCPUs (AMD EPYC).", "Together these used 47 vCPU-minutes and 4 s of an H100."]}}